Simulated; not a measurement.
{"formula": "Fe3Ga", "space_group": "Fm-3m", "property": "relaxed structure and ground state", "method": {"name": "OFR2", "program": "VASP 6.6.1", "in_general": "The crystal is relaxed with density functional theory in VASP, a plane-wave PAW code, using OFR2, a meta-GGA functional that takes the density's Laplacian in place of the orbitals' kinetic energy, with spin. DFT starts from a learned potential's guess (PET-MAD or PET-OMat) where that lies near the starting structure, and from the starting structure too where the guess goes far. A few collinear magnetic orders are tried wherever a moment survives, and the relaxation keeps the starting symmetry unless such an order lowers it. All this is at 0 K, for perfectly ordered crystals, without zero-point energy, spin–orbit coupling, a Hubbard U or long-range dispersion forces. VASP gives the energies, forces and stresses, and our own optimiser moves the atoms and the cell, with the stress corrected for the finite cutoff. In our tests 14 of 17 magnets with up to four atoms gave a result, for 4 to 38 core-hours each, and most larger ones hadn't after three hours on 16 CPUs. Its stress missed its energy's slope by enough to move the volumes of elemental H, Mn and Fe by 4 to 5%, and its forces on Zr were noisy by up to 0.08 eV/Å. Two elements that it doesn't take here converged in it to energies that seem too low by over 0.1 eV per atom, and a compound could do the same.", "caveats": ["In our tests this functional took one or more elements, which it isn't run on, to energies that seem too low by over 0.1 eV per atom. A compound could do the same.", "Fe–Ga crystals of this composition are usually body-centred cubic, and only partly ordered. This is their fully ordered form, in Fm-3m, with the same cubic axes."]}, "values": {"volume_Å3_per_atom": 11.56, "density_g_per_cm3": 8.52, "formation_energy_eV_per_atom": -0.072, "band_gap_eV": 0.0, "magnetic_order": "ferromagnetic", "net_spin_moment_μB_per_formula_unit": 6.38, "largest_atomic_spin_moment_μB": 2.42}, "structure": {"cell": {"a": 5.697}, "sites": [["Fe", "4a", 0, 0, 0], ["Fe", "8c", 0.25, 0.25, 0.25], ["Ga", "4b", 0.5, 0.5, 0.5]], "relaxed_in": "OFR2", "starting_structure": "a calculated one from the Materials Project", "before_relaxation": {"space_group": "Fm-3m", "cell": {"a": 5.783}, "sites": [["Fe", "4a", 0, 0, 0], ["Fe", "8c", 0.25, 0.25, 0.25], ["Ga", "4b", 0.5, 0.5, 0.5]]}}, "notes_on_the_results": {"notes": ["Relaxed Fe₃Ga: space group Fm-3m, 4 atoms in the primitive cell, 11.56 Å³ per atom, 8.52 g/cm³", "Neighbours: Fe1 has 8 Fe at 2.47 Å and 6 Ga at 2.85 Å. Fe2 has 4 Ga at 2.47 Å and 10 Fe (4 at 2.47 and 6 at 2.85 Å). Ga has 14 Fe (8 at 2.47 and 6 at 2.85 Å).", "Formation energy: −0.072 eV per atom, from ferromagnetic bcc Fe (space group Im-3m) and α-Ga (space group Cmce).", "Magnetism: ferromagnetic, with a net moment of 6.38 μB per formula unit (μ₀M = 1.608 T). The moments within atomic spheres, whose radii are about 0.4 of each atom's shortest bond and so grow with it, are Fe1 2.42, Fe2 2.13, Ga −0.07 μB.", "This is the lowest state found from 14 collinear starts. On the structure relaxed from parallel spins, rougher runs with fewer k-points give the states these energies in meV per Fe, by the share of pairs that are opposed: parallel, 0; 1/4 of Fe1–Fe2 at 2.47 Å and half of Fe2–Fe2 at 2.85 Å, +66; 1/4 of Fe1–Fe2 at 2.47 Å and 1/3 of Fe2–Fe2 at 2.85 Å, +73; all of Fe1–Fe2 at 2.47 Å and none of Fe2–Fe2 at 2.85 Å, +312. With each relaxed and with the full k-points, the best other state of this shape lies 60 meV per Fe higher. One opposed order ends in a cell of another shape, which differs from this one by a strain of up to 10%, and lies 39 meV per Fe above this state. That isn't a coupling of the spins, and isn't counted as one. An order that turns over less often, as with two layers up and two down, or unevenly, as with one spin in four, lies closer to parallel spins, at +39 meV per Fe with the full k-points, but isn't counted as the best other state. The list leaves out further states, from +90 up.", "Band gap (OFR2): none, so it is a metal. The density of states at the Fermi level, averaged over about 0.1 eV, is 0.90 per eV per atom. Its spin polarisation is 42%, in favour of the minority spin."]}, "run_times": {"this_calculation": ["VASP, OFR2 single point, 15 runs (light settings): from 54 s (4 atoms, 8×8×8 k-mesh) to 21 min (4 atoms, 8×8×8 k-mesh, spin-polarised) on 4 vCPUs, summing to 93 min.", "VASP, OFR2 single point, 3 runs (spin-polarised): from 8.4 min (16 atoms, 128 k-points, light settings) to 37 min (16 atoms, 240 k-points) on 16 vCPUs (AMD EPYC), summing to 56 min.", "The learned potential PET-OMat, finite-difference Hessian to precondition DFT's relaxation, 7 runs: from 7 s (4 atoms) to 10 s (8 atoms) on 4 vCPUs, summing to 60 s.", "VASP, OFR2 relaxation, 5 runs (spin-polarised): from 5.1 min (4 atoms, 13×13×13 k-mesh, 3 steps) to 37 min (8 atoms, 216 k-points, 5 steps) on 16 vCPUs, summing to 97 min.", "VASP, OFR2 relaxation, 2 runs (16 atoms, 108 k-points, spin-polarised, 10 steps): 67 to 73 min each on 32 vCPUs (AMD EPYC).", "VASP, OFR2 single point with band energies (4 atoms, 13×13×13 k-mesh, bands at 96 k-points, spin-polarised): 2.1 min on 16 vCPUs (Intel Xeon).", "Together these used 123 vCPU-hours."]}}